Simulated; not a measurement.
{"formula": "YBi2NpO8", "space_group": "Cmmm", "property": "refractive index and optical absorption", "method": {"name": "r²SCAN by independent particles, moved to HSE06's gap, without excitons, local fields, phonons or spin–orbit coupling", "program": "dft", "known_error": "In our tests on 54 crystals with direct gaps over 1.2 eV, it missed the refractive index measured below the gap by 3% on average, while Abbe numbers were about a quarter too high, and absorption near the edge was often only half the measured."}, "notes": ["The onsets share the error of HSE06's gap. In our three tests on gaps that end in an empty f level, HSE06 without spin–orbit coupling lay 0 to 1.1 eV above the measured optical gap.", "Coordinates of k are in the reciprocal axes of the conventional cell.", "The remaining notes are on the crystal's structure and ground state.", "Where empty 5f levels set the gap, that in r²SCAN can be far narrower than a hybrid functional's, and we haven't tested it against measurement."], "caution": "Some of these results are doubtful; see the notes after them.", "values": {"refractive_index_at_long_wavelengths": 2.31, "electronic_permittivity": 5.35, "refractive_index_at_589_nm": 2.52, "refractive_index_at_589_nm_by_polarisation": {"along a": 2.59, "along b": 2.53, "along c": 2.44}, "birefringence_at_long_wavelengths": 0.005, "birefringence_at_589_nm": 0.151, "abbe_number": null, "onset_of_direct_absorption_at_1_per_μm_eV": 2.46, "onset_above_band_gap_eV": 0.83, "onset_of_direct_absorption_at_10_per_μm_eV": 2.73, "direct_absorption_at_589_nm_per_μm": 0.49, "efficiency_of_an_ideal_solar_cell_0.5_μm_thick_by_direct_absorption_percent": 14.0}, "structure": {"cell": {"a": 7.352, "b": 7.422, "c": 7}, "sites": [["Y", "2a", 0, 0, 0], ["Bi", "4l", 0, 0.5, 0.2376], ["Np", "2d", 0, 0, 0.5], ["O", "4i", 0, 0.3103, 0], ["O", "4j", 0, 0.2529, 0.5], ["O", "8o", 0.1807, 0, 0.2661]], "relaxed_in": "r²SCAN", "starting_structure": "a calculated one from the Alexandria database"}, "ground_state": {"method": "r²SCAN", "program": "dft", "energy_above_hull_meV_per_atom": 94, "magnetic_order": "none"}, "notes_on_the_results": {"notes": ["Every transition is moved up by 1.33 eV, which makes the least direct gap 1.63 eV, as in HSE06. That is also its band gap.", "The transition across r²SCAN's least direct gap, at the zone-boundary point k = (0, 1, 0), is forbidden or nearly so: its Kane energy 2|p|²/m is under 0.01 eV. No transition at that point up to 3.0 eV higher has a mean Kane energy of 1 eV.", "Direct absorption that is under 1 per μm, but can still matter in a thick piece, begins at the least direct gap of 1.63 eV.", "Some polarisation reaches 1 per μm at 1.89 eV, and each has done so by 2.47 eV. But they don't all reach it at once until 2.83 eV. By axis, it is first reached at 2.46 eV along a, 2.27 eV along b and 1.89 eV along c.", "Up to 9 eV, the mean ε₂, smoothed by 0.1 eV, has peaks of 3.8 at 2.9 eV, 4.5 at 3.9 eV, 4.9 at 6.1 eV and 6.0 at 8.1 eV.", "Light of 589 nm lies above the direct gap, so the index there is the real part of a complex one, which we haven't tested and which can change fast with the wavelength. The mean index rises by 0.2792 from 656 to 486 nm, for an Abbe number of 5.4, which doesn't count, since the crystal absorbs at or near those wavelengths.", "Sunlight (AM1.5G) offers 24.6 mA/cm² above the band gap of 1.63 eV, of which a film 500 nm thick on a mirror, with no reflection at its front, absorbs 11.6. With only the radiative loss of a perfect absorber with that gap, a film's efficiency would be 14.0%. That is as uncertain as the absorption near the edge.", "The shift exceeds the gap that it corrects, so the strength of the absorption near the edge is uncertain. With an empty 5f shell, the real absorption can begin far under HSE06's gap. UO₃'s begins about 1 eV under it (Wei et al., Chem. Sci. 16, 6744, 2025), and uranyl salts absorb from 2.5 eV (Skrodzki et al., Sci. Rep. 8, 11629, 2018), though our HSE06 gives UO₂F₂ a gap of 5.0 eV. If p, d or f levels of Bi and Np form a band edge, spin–orbit coupling mixes them, which can brighten a weak or forbidden transition, though not one that parity forbids, and can shrink the spread between polarisations. r²SCAN misplaces the f levels of Np, so the transitions from or to them are unreliable.", "Spin–orbit coupling, which is left out, narrows the least direct gap by 0.16 eV, and may move the onsets by as much. The absorption at 589 nm could then be much stronger."]}, "run_times": {"this_property": ["HSE06 single point with band energies (12 atoms, 72 k-points, bands at 3 k-points): 88 s on 16 vCPUs (Intel Xeon).", "r²SCAN single point with independent-particle optics, 2 runs (12 atoms, 192 k-points): 36 s (1 k-point for the optics, 32 empty bands) and 13 min (57 empty bands, k·p interpolation between the k-points) on 4 vCPUs (Intel Xeon).", "Together these used 77 vCPU-minutes."]}}